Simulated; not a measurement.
{"formula": "Ba4GeSI2", "space_group": "P2/m", "property": "Bader charges", "method": {"name": "r²SCAN+rVV10, with Bader's analysis of the density", "program": "our DFT code", "known_error": "In our tests on over 100 crystals, our DFT code's and VASP's mean charges of an element differed by 0.01 e in the median, and by about 0.3 e at most, in perchlorates, where our DFT code's match a calculation with all the electrons."}, "notes": ["Sites are numbered by element in the order of the structure's list, and are given only where an element's atoms differ by 0.05 e or more.", "A Bader charge is not an oxidation state: in a salt it's usually smaller, and in an alloy it also counts how the atoms share the space.", "Our own script averages the atoms' charges, and gives any maximum of the density on a bond between two like atoms of a non-metal or metalloid to those atoms.", "Electrons between the atoms, as in an electride, count as an atom's unless the density has a maximum there.", "The values leave out spin–orbit coupling."], "caution": "The crystal's structure or ground state is in some doubt; see the notes after the results.", "values": {"mean_charges_e": {"Ba": 1.32, "Ge": -2.09, "S": -1.49, "I": -0.84}, "charges_of_unlike_sites_e": {"Ba1": 1.35, "Ba2": 1.29}, "mean_basin_volumes_Å3": {"Ba": 30.9, "Ge": 50.2, "S": 39.6, "I": 54.8}}, "structure": {"cell": {"a": 8.149, "b": 4.8, "c": 8.726, "beta": 108.78}, "sites": [["Ba", "2m", 0.2633, 0, 0.7982], ["Ba", "2n", 0.2356, 0.5, 0.2085], ["Ge", "1a", 0, 0, 0], ["S", "1e", 0.5, 0.5, 0], ["I", "1f", 0, 0.5, 0.5], ["I", "1g", 0.5, 0, 0.5]], "relaxed_in": "r²SCAN+rVV10", "starting_structure": "a calculated one from the Alexandria database"}, "ground_state": {"method": "r²SCAN+rVV10", "program": "our DFT code", "energy_above_hull_meV_per_atom": 15, "magnetic_order": "none"}, "repeats": [{"of": "Bader's analysis", "report": ["The program critic2 divided VASP's r²SCAN+rVV10 density of our DFT code's structure among the atoms by Bader's method.", "Bader charges, in e, as each element's mean: Ba +1.31, Ge −2.07, S −1.49 and I −0.84.", "Where an element's atoms differ, their charges by site are: Ba1 +1.34 and Ba2 +1.28."]}], "notes_on_the_results": {"notes": ["The remaining notes are on the crystal's structure and ground state.", "The ground state's bands, in r²SCAN+rVV10, touch or overlap only slightly, and that functional can close a real gap."]}, "run_times": {"this_property": ["Our DFT code, r²SCAN+rVV10 single point with Bader charges (8 atoms, 280 k-points): 17 s on 16 vCPUs (Intel Xeon)."]}}